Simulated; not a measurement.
{"formula": "K2OsCOBr5", "space_group": "Pnma", "property": "magnetic ordering temperature, exchange couplings and magnons", "method": {"name": "r²SCAN+rVV10 fit to collinear orders' energies, with a classical Monte Carlo", "program": "The DFT code and UppASD 6.0.2", "known_error": "On insulators in our tests, it came within a quarter of the measured ordering temperature for 8 of 17, and was mostly too high."}, "notes": ["The couplings are from the energies of collinear orders, with the relaxed crystal held. 12 runs were made, in cells of up to 80 atoms. The k-meshes have 12 to 24 points.", "The magnons are from linear spin-wave theory without anisotropy.", "The Curie–Weiss temperature is much rougher than an ordering temperature, and can have the wrong sign where couplings compete.", "A coupling's neighbours are the number of such pairs that an atom of its first site has, on average.", "With the same couplings, quantum spins S would have mean-field and Curie–Weiss temperatures (S + 1)/S times as large as these classical ones.", "The values leave out spin–orbit coupling.", "The remaining notes are on the crystal's structure and ground state.", "A measured crystal that otherwise matches it is reported with a distortion to a lower symmetry, which the calculated one lacks.", "Without a U, the gap in r²SCAN+rVV10 of a compound with moments on an open d shell can be several times too narrow.", "With spin–orbit coupling a gap in r²SCAN+rVV10 is usually too narrow, so it needn't be nearer the real one than the gap without.", "The magnetic orders were compared without spin–orbit coupling, which is strong on Os, and can change which is lowest.", "r²SCAN+rVV10 can choose the wrong magnetic order, or give one to a crystal that really has none."], "caution": "The crystal's structure or ground state is in some doubt; see the notes after the results.", "structure": {"cell": {"a": 13.989, "b": 10.606, "c": 7.234}, "sites": [["K", "8d", 0.1423, 0.001, 0.1715], ["Os", "4c", 0.1135, 0.25, 0.6854], ["C", "4c", 0.0185, 0.25, 0.513], ["O", "4c", 0.4637, 0.25, 0.1063], ["Br", "4c", 0.0041, 0.25, 0.9623], ["Br", "4c", 0.2322, 0.25, 0.4251], ["Br", "4c", 0.2586, 0.25, 0.9112], ["Br", "8d", 0.1141, 0.014, 0.6941]], "relaxed_in": "r²SCAN+rVV10", "starting_structure": "a measured one from the Crystallography Open Database"}, "values": {"neel_temperature_K": 8.0, "mean_field_temperature_K": 14, "curie_weiss_temperature_K": -7.0, "model_keeps_the_order": true, "magnon_bandwidth_meV": 7.5, "fastest_magnon_speed_km_per_s": 4.9, "slowest_magnon_speed_km_per_s": 1.7, "mean_spins_with_what_they_induce_μB": {"Os": 1.0}, "chief_couplings": [{"pair": "Os–Os", "distance_Å": 7.06, "neighbours": 2, "spins": "opposed", "J_meV": -0.05}, {"pair": "Os–Os", "distance_Å": 7.47, "neighbours": 4, "spins": "parallel", "J_meV": 0.21}, {"pair": "Os–Os", "distance_Å": 7.68, "neighbours": 2, "spins": "opposed", "J_meV": -1.28}]}, "ground_state": {"method": "r²SCAN+rVV10", "program": "dft", "energy_above_hull_meV_per_atom": 0, "magnetic_order": "antiferromagnetic"}, "notes_on_the_results": {"notes": ["They are fitted to E = −Σ J e·e over pairs of unit vectors, so a positive J favours parallel spins. There are 5 couplings, out to 7.7 Å, which take in those of longer bonds. Of the couplings, 2 are too small to tell from none, and taken as none. The fit misses the energies by 0.03 meV per spin, where those energies span 3.4 meV per spin.", "All of one atom's couplings add up to: Os +3.52 meV. In such a sum each counts as positive where it favours this order. In the model, parallel spins lie 2.7 meV per spin above this order, with the structure held.", "In the model this order is stable against every small turn, so no spiral, canting or other order lies lower.", "The remaining notes are on the crystal's structure and ground state.", "The crystal's relaxation began in space group Pna2_1 with 40 atoms in the primitive cell, and ended within 0.03 Å of the higher symmetry of space group Pnma.", "The ground state's band edges weren't searched for again with spin–orbit coupling, so its gap with that may be too wide."]}, "run_times": {"this_property": ["r²SCAN+rVV10 single point, 12 runs (spin-polarised): from 38 s (40 atoms, 24 k-points) to 74 s (80 atoms, 12 k-points) on 16 vCPUs, summing to 12 min.", "UppASD, classical Heisenberg Monte Carlo temperature scan with the model's ground state and spin waves (4 spins and 16 couplings per cell, supercells of some thousands of spins): 35 s on 16 vCPUs (AMD EPYC).", "Together these used 3.3 vCPU-hours."]}}